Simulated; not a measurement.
{"title": "Selective deposition: binding and first reactions of thiophene on bare Ru(0001)", "notation": "A star marks what is bound to the surface.", "series": [{"series": "Selective deposition: thiophene on each surface", "what_changes": "the surface"}, {"series": "Selective deposition: each inhibitor on bare Ru(0001)", "what_changes": "the inhibitor"}], "method": {"slab": "The slab was cut from the bulk crystal, with 4 atomic layers. The lowest 2 are held at the bulk's places. For this record DFT relaxed all but the 32 held atoms of the slab's 64 (Ru₆₄), in a periodic cell of 10.79 by 10.79 Å at 120° (1.01 nm²) that is 25 Å high.", "dft": "Plane-wave PAW DFT, with a cutoff of 510 eV (around which the plane waves fade out), a 3×3 mesh of k-points shifted from Γ by 0.5 and 0.5 of a step, Gaussian smearing of 0.2 eV and a dipole correction. Each gas is one molecule in a box, at the same cutoff. Structures were converged on r²SCAN+rVV10's own forces, to 0.03 eV/Å unless a doubt says otherwise, by our optimiser, in which a learned potential only chooses the next point. Each energy is then a single point with a search for lower electronic states, magnetic ones included. The values in optB88-vdW, rev-vdW-DF2 and RPBE are such single points on r²SCAN+rVV10's structures, and not those methods' own minima or saddles. RPBE has no dispersion term, so can put a state that dispersion binds, as it does a large adsorbed molecule, far too high.", "search_for_poses": "Poses of the whole molecule were proposed by the learned potential PET-MAD-S 1.6.0 and another learned potential, from 240 starts and by brief heating. DFT relaxed 5 of the lowest. The bound state is the lowest that stayed whole, of those and of the reactions' own starts, and a lower one may exist.", "search_for_reactions": "The sorts of reaction were chosen by rule, from the molecule's groups and the face's sites. Each was searched with the potential PET-MAD (PET-MAD-S 1.6, learned from r²SCAN without spin), with D3(BJ) added, from many docked starts at a few sites of each kind and from the lowest poses, by climbing from half-made bonds and by driving them. DFT followed the likeliest paths of the likeliest sorts, going by their tops and by how firmly their products are held. A product is its own path's, and a lower one may lie at another site. A saddle has a negative curvature in DFT, and was followed down on both sides. No barrier was searched for between the gas, the bound state and a path's own start. A lower path, or another reaction altogether, may exist.", "warnings": "The optimiser's points go through the program's interface for dynamics, which can warn of a trajectory's energy whenever the search jumps to an unrelated structure. A real change of electronic state at a given structure shows against its single point, and is then listed as a doubt.", "states": "All of these are r²SCAN+rVV10's, unless a key names another method. An atom's number is its place in the cell, and a bonded neighbour is any atom within about 1.3 times the sum of the covalent radii, which at a saddle can be a mere contact. Energies count from the surface before the step, with any arriving gas far away. An imaginary wavenumber is from DFT's curvature along a direction that the optimiser's model gave, so its size is a lower limit. Where a molecule has no bound empty level, its LUMO is a state of its box. A d band's centre is taken from 10 eV below the Fermi level to 5 eV above. The dipole is the whole cell's, and is positive where its positive end is on top. Lists of vibrations hold the other atoms still, and so can give a smaller imaginary one. Positions are those of the molecule and the atoms that hold it, with the vacuum along +z."}, "known_errors": ["This method's transition states missed our check against measurements: r²SCAN+rVV10 put 18 of 19, mostly of small molecules on silicon and metals, lower against the gas than experiments do, and was off by 0.38 eV on average (76% of their mean size, or 3.7 decades in a rate at 250 °C), and rev-vdW-DF2 by 0.30 eV (59%). A second check judged r²SCAN+rVV10's mean errors by pass marks that we fixed beforehand. Its measurements are mostly of small molecules, and its desorptions mostly of weakly bound ones, near 200 K. The 55 free-energy barriers to desorption from metals were 22% off, mostly too high, which passes, but is no better than guessing one value for all (rev-vdW-DF2 was 30% off, mostly too low, and misses). Without Au and Ag r²SCAN+rVV10's error is 32%, which would miss. The 31 on bare oxides and graphite were 18% off, which passes (rev-vdW-DF2 was 29% off, and misses). The 20 prefactors of desorption were 1.5 decades off, mostly too high, which only just passes, but is no better than guessing one value for all. The 16 free-energy barriers to a first reaction on metals were 26% off, mostly too low, which misses (rev-vdW-DF2 was 26% off, mostly too low, and misses). The 14 free-energy barriers to a layer's decomposition on metals were 51% off, mostly too high, which misses, and is no better than guessing one value for all (rev-vdW-DF2 was 50% off, and misses). The worst was four times too high, in a perfect layer that left its fragments no free site, and 3 more layers gave no value. The 10 chances that a precursor reacts at a collision were 4.2 decades off, too high in 8, which misses, and is no better than guessing one value for all (rev-vdW-DF2 was 4.0 decades off, too high in 8, and misses). About half of those references are our estimates from the dose that saturates a face, whereas the calculation is for its best site. The 12 chances that H₂ or CH₄ reacts at a collision with a metal were 1.6 decades off, too high in 12, which passes (rev-vdW-DF2 was 1.0 decades off, too high in 10, and passes). The 43 full layers' densities were 27% off, which misses. On metals the outcome was right for 42 of 43 molecules that react on heating, and 18 of 27 that leave whole, which misses. Another 5 of its slowest cases hadn't ended. No rate was checked for a precursor of Mo, Ru or Hf, on a native oxide, or for any precursor on a layer.", "In r²SCAN+rVV10, 39 bound states moved by 0.02 eV on average (1% of the binding), and by 0.2 eV at most. The tops of 34 fastest reactions moved by 0.11 eV (11% of the barrier): four were lower by 0.1 to 0.5 eV, and three were higher, the worst by 0.8 and 1.2 eV. Once a slower reaction's top fell by 0.5 eV, which made it the fastest. Both searches share their potentials and their rules for sites, so they can miss the same path.", "Outside the rates, energies are electronic ones, extrapolated to no smearing, with no zero-point, thermal or entropy terms and no spin–orbit coupling. They hold for this slab and coverage, and the slab's size wasn't varied for this case.", "The face is one ideal slab, without steps, defects or impurities other than any that its description names, and it carries one such molecule in each cell.", "These are calculated steps on ideal slabs, and no forecast of whether or where a film grows, even where the methods agree. A rule that we built on such steps called 22 of 50 published cases of selective deposition rightly (44%), where always saying “no selectivity” gets 25."], "binding": {"value": {"quantity": "adsorption energy, which is negative where it binds. With its sign turned it's the barrier to desorption, if none lies in the way of adsorption", "eV": {"r²SCAN+rVV10": -2.95, "optB88-vdW": -2.44, "rev-vdW-DF2": -2.62, "RPBE": -1.05}, "agreement": "The slab's 3 methods with dispersion agree on the sign, and span 0.51 eV, or 17% of r²SCAN+rVV10's value. RPBE, without dispersion, has the same sign as r²SCAN+rVV10."}, "relaxed_poses_above_the_lowest_in_r²SCAN+rVV10_eV": "0.00 (it reacted), 0.82, 0.93, 1.02, 1.09. These are the relaxations' own energies, before any search for a lower magnetic state.", "held_by": "1 bond between its S and the face's Ru and 4 bonds between its C and the face's Ru", "shortest_distances_Å": {"its S to the face's Ru": 2.34, "its C to the face's Ru": 2.13}, "its_most_stretched_bond": "C–S, by 6%", "states": {"the surface alone": {"bonded_neighbours_Å": {"Ru49": "9 Ru at 2.57 to 2.70", "Ru50": "9 Ru at 2.57 to 2.70"}, "bader_charges_e": {"Ru49": -0.06, "Ru50": -0.06}, "work_function_eV": 5.15, "d_band_centres_from_the_fermi_level_eV": {"Ru49": -1.65, "Ru50": -1.65}, "dipole_e_Å": 0.02}, "the free molecule": {"bonded_neighbours_Å": {"C67": "H72 1.08, C66 1.37, S68 1.71", "S68": "C67 1.71, C69 1.71"}, "bader_charges_e": {"C67": -0.24, "S68": 0.26}, "homo_lumo_gap_eV": {"r²SCAN+rVV10": 4.88}}, "the bound molecule": {"bonded_neighbours_Å": {"Ru49": "C67 2.13, C66 2.23, 9 Ru at 2.65 to 2.79", "Ru50": "S68 2.34, 9 Ru at 2.60 to 2.76", "C67": "H72 1.08, C66 1.43, S68 1.80, Ru49 2.13", "S68": "C67 1.80, C69 1.80, Ru50 2.34"}, "bader_charges_e": {"Ru49": 0.11, "Ru50": 0.05, "C67": -0.25, "S68": 0.1, "sum over the atoms from the gas": -0.36}, "work_function_eV": 4.21, "dipole_e_Å": 0.53}}, "vibrations": {"method": "r²SCAN+rVV10, harmonic, with imaginary wavenumbers written as negative", "moving_atoms": "C4H4S", "zero_point_energy_less_the_reactants_eV": -0.01, "wavenumbers_per_cm": [3158, 3156, 3139, 3129, 1352, 1319, 1248, 1197, 1074, 1029, 944, 938, 875, 788, 788, 745, 671, 600, 542, 515, 471, 382, 319, 273, 121, 113, 111]}, "positions_Å": "Ru49 1.35 0.73 12.44; Ru50 -0.02 3.12 12.32; Ru54 2.74 3.14 12.43; C65 3.03 2.22 14.45; C66 2.30 0.94 14.45; C67 0.88 1.11 14.48; S68 0.44 2.86 14.60; C69 2.17 3.36 14.48; H70 4.03 2.26 14.87; H71 2.76 0.05 14.87; H72 0.20 0.44 15.00; H73 2.42 4.28 14.99"}, "reactions": [{"sort": "scission of its C–S bond", "equation": "thiophene → C₄H₄S*, with its ring open", "reacting_bonds": {"where_the_path's_search_began": "over one Ru atom", "bonds_to_break": ["C69–S68"], "pairs_that_the_search_drew_together": ["C69–Ru55", "S68–Ru55"]}, "outcome": "One saddle was found on the path.", "values": [{"quantity": "barrier, from the bound molecule to the highest saddle", "eV": {"r²SCAN+rVV10": 0.24, "optB88-vdW": 0.25, "rev-vdW-DF2": 0.21, "RPBE": 0.27}, "agreement": "The slab's 3 methods with dispersion span 0.04 eV, or 17% of r²SCAN+rVV10's value."}, {"quantity": "energy of the highest saddle, from the reactants apart", "eV": {"r²SCAN+rVV10": -2.72, "optB88-vdW": -2.19, "rev-vdW-DF2": -2.42, "RPBE": -0.77}, "agreement": "The slab's 3 methods with dispersion agree on the sign, and span 0.53 eV, or 19% of r²SCAN+rVV10's value. RPBE, without dispersion, has the same sign as r²SCAN+rVV10."}, {"quantity": "reaction energy with all the products on the surface, from the reactants apart", "eV": {"r²SCAN+rVV10": -4.03, "optB88-vdW": -3.39, "rev-vdW-DF2": -3.63, "RPBE": -1.96}, "agreement": "The slab's 3 methods with dispersion agree on the sign, and span 0.64 eV, or 16% of r²SCAN+rVV10's value. RPBE, without dispersion, has the same sign as r²SCAN+rVV10."}], "notes": ["Where two minima follow each other on the path, the saddle between them wasn't located. They can differ in conformation or in bonding.", "In the potential, 5 of the 28 paths that were found reached the product with no saddle."], "states": [{"state": "the path's start", "is": "a minimum", "energy_eV": -2.95, "lengths_Å": {"C69–S68": 1.81, "C69–Ru55": 3.07, "S68–Ru55": 2.35}, "bonded_neighbours_Å": {"Ru55": "S68 2.35, 9 Ru at 2.60 to 2.73", "S68": "C69 1.81, C67 1.81, Ru55 2.35", "C69": "H73 1.08, C65 1.43, S68 1.81, Ru50 2.14"}, "bader_charges_e": {"Ru55": 0.05, "S68": 0.09, "C69": -0.25, "sum over the atoms from the gas": -0.35}, "work_function_eV": 4.23, "dipole_e_Å": 0.52, "other_bonds_since_the_reactants": "Ru50–C65, Ru50–C69, Ru54–C66 and Ru54–C67 formed"}, {"state": "intermediate 1", "is": "a minimum", "energy_eV": -2.84, "lengths_Å": {"C69–S68": 1.82, "C69–Ru55": 2.1, "S68–Ru55": 2.81}, "other_bonds_since_the_reactants": "Ru50–C65, Ru50–C66, Ru54–C67, Ru54–S68 and Ru59–S68 formed"}, {"state": "the saddle", "is": "a saddle", "energy_eV": -2.72, "lengths_Å": {"C69–S68": 1.97, "C69–Ru55": 2.09, "S68–Ru55": 2.39}, "imaginary_wavenumber_per_cm": 230, "bonded_neighbours_Å": {"Ru55": "C69 2.09, S68 2.39, 9 Ru at 2.64 to 2.79", "S68": "C67 1.79, C69 1.97, Ru55 2.39, Ru59 2.66", "C69": "H73 1.09, C65 1.46, S68 1.97, Ru55 2.09"}, "bader_charges_e": {"Ru55": 0.11, "S68": -0.02, "C69": -0.24, "sum over the atoms from the gas": -0.47}, "work_function_eV": 4.24, "dipole_e_Å": 0.51, "other_bonds_since_the_reactants": "Ru50–C65, Ru54–C66, Ru54–C67 and Ru59–S68 formed"}, {"state": "the path's end", "is": "a minimum", "energy_eV": -4.03, "lengths_Å": {"C69–S68": 2.99, "C69–Ru55": 2.04, "S68–Ru55": 2.37}, "bonded_neighbours_Å": {"Ru55": "C69 2.04, S68 2.37, 9 Ru at 2.71 to 2.78", "S68": "C67 1.79, Ru59 2.31, Ru55 2.37", "C69": "H73 1.14, C65 1.42, Ru55 2.04, Ru50 2.15, Ru51 2.22"}, "bader_charges_e": {"Ru55": 0.22, "S68": -0.16, "C69": -0.4, "sum over the atoms from the gas": -0.8}, "work_function_eV": 4.43, "dipole_e_Å": 0.41, "other_bonds_since_the_reactants": "Ru50–C65, Ru50–C69, Ru51–C69, Ru54–C66, Ru54–C67 and Ru59–S68 formed"}], "vibrations_at_its_top": {"method": "r²SCAN+rVV10, harmonic, with imaginary wavenumbers written as negative", "moving_atoms": "C4H4S", "zero_point_energy_less_the_reactants_eV": -0.06, "wavenumbers_per_cm": [3153, 3123, 3091, 3085, 1355, 1327, 1222, 1165, 1078, 1016, 943, 926, 878, 782, 776, 740, 651, 567, 499, 486, 431, 276, 262, 115, 88, 79, -224]}, "positions_Å": {"the saddle": "Ru50 -0.03 3.11 12.33; Ru54 2.72 3.07 12.34; Ru55 1.31 5.48 12.43; Ru59 4.04 5.48 12.33; C65 0.38 3.38 14.44; C66 1.63 2.64 14.40; C67 2.82 3.42 14.43; S68 2.49 5.18 14.48; C69 0.57 4.81 14.26; H70 -0.41 3.02 15.08; H71 1.64 1.60 14.74; H72 3.73 3.10 14.94; H73 -0.03 5.50 14.86", "the path's end": "Ru50 -0.04 3.10 12.34; Ru51 -1.37 5.47 12.33; Ru54 2.70 3.07 12.41; Ru55 1.34 5.49 12.53; Ru59 4.03 5.47 12.31; C65 0.33 3.40 14.48; C66 1.68 2.86 14.53; C67 2.88 3.61 14.49; S68 2.89 5.39 14.32; C69 0.03 4.63 13.84; H70 -0.40 2.92 15.13; H71 1.76 1.86 14.95; H72 3.77 3.21 14.98; H73 -0.89 5.16 14.27"}}, {"sort": "scission of one of its C–H bonds", "equation": "thiophene → C₄H₃S* + H*, by C–H scission", "reacting_bonds": {"where_the_path's_search_began": "at a C bonded to two C and one H, over one Ru atom", "bonds_to_break": ["C65–H70"], "pairs_that_the_search_drew_together": ["H70–Ru55", "C65–Ru55"]}, "outcome": "One saddle was found on the path.", "values": [{"quantity": "barrier, from the bound molecule to the highest saddle", "eV": {"r²SCAN+rVV10": 0.82, "optB88-vdW": 0.9, "rev-vdW-DF2": 0.81, "RPBE": 0.9}, "agreement": "The slab's 3 methods with dispersion span 0.09 eV, or 11% of r²SCAN+rVV10's value."}, {"quantity": "energy of the highest saddle, from the reactants apart", "eV": {"r²SCAN+rVV10": -2.13, "optB88-vdW": -1.54, "rev-vdW-DF2": -1.82, "RPBE": -0.14}, "agreement": "The slab's 3 methods with dispersion agree on the sign, and span 0.59 eV, or 28% of r²SCAN+rVV10's value. RPBE, without dispersion, has the same sign as r²SCAN+rVV10."}, {"quantity": "reaction energy with all the products on the surface, from the reactants apart", "eV": {"r²SCAN+rVV10": -2.74, "optB88-vdW": -2.11, "rev-vdW-DF2": -2.39, "RPBE": -0.7}, "agreement": "The slab's 3 methods with dispersion agree on the sign, and span 0.63 eV, or 23% of r²SCAN+rVV10's value. RPBE, without dispersion, has the same sign as r²SCAN+rVV10."}], "states": [{"state": "the saddle", "is": "a saddle", "energy_eV": -2.13, "lengths_Å": {"C65–H70": 1.61, "H70–Ru55": 1.66, "C65–Ru55": 2.05}, "imaginary_wavenumber_per_cm": 882, "bonded_neighbours_Å": {"Ru55": "H70 1.66, C65 2.05, 9 Ru at 2.66 to 2.80", "C65": "C66 1.45, C69 1.48, Ru55 2.05, Ru54 2.24", "H70": "Ru55 1.66"}, "bader_charges_e": {"Ru55": 0.09, "C65": -0.22, "H70": -0.04, "sum over the atoms from the gas": -0.55}, "work_function_eV": 4.33, "dipole_e_Å": 0.46, "other_bonds_since_the_reactants": "Ru49–S68, Ru50–C69, Ru54–C65, Ru54–C66 and Ru54–C67 formed"}, {"state": "the path's end", "is": "a minimum", "energy_eV": -2.74, "lengths_Å": {"C65–H70": 2.94, "H70–Ru55": 1.82, "C65–Ru55": 2.05}, "bonded_neighbours_Å": {"Ru55": "H70 1.82, C65 2.05, 9 Ru at 2.68 to 2.78", "C65": "C66 1.45, C69 1.47, Ru55 2.05, Ru54 2.27, Ru50 2.52", "H70": "Ru55 1.82, Ru60 1.92, Ru56 1.93"}, "bader_charges_e": {"Ru55": 0.21, "C65": -0.26, "H70": -0.27, "sum over the atoms from the gas": -0.85}, "work_function_eV": 4.44, "dipole_e_Å": 0.4, "other_bonds_since_the_reactants": "Ru49–S68, Ru50–C65, Ru50–C69, Ru54–C65, Ru54–C66, Ru54–C67, Ru56–H70 and Ru60–H70 formed"}]}], "rates": {"about": "Rates are by transition-state theory, from each named method's energies on r²SCAN+rVV10's structures, with a value for each temperature. The spread is the range of the methods' logarithms. rev-vdW-DF2 and optB88-vdW are close kin, so their agreement shows little. Gases are ideal, with their translation, rigid rotation, symmetry number and spin. Calculated vibrations are r²SCAN+rVV10's harmonic ones, of the whole molecule and of the surface's light atoms that it engages. A small imaginary one counts as real, and any under 50 cm⁻¹ is raised to that. Estimated vibrations come from a rule of ours, which turns a gas's rigid motions into soft vibrations and is fitted to calculated ones, so their prefactors are only typical ones. On 919 calculated states, most of them outside that fit, it misses the free energy's thermal part by 12% on average (about 13-fold in a rate at 280 °C), and by far more with bulky ligands, so it's shifted to match a like calculated state where there is one. Every site is taken to cover 0.2 nm², to match the calculated one, to ignore its neighbours and to trap each molecule that strikes it while it's empty. Desorption follows from that by detailed balance. “At once” marks a constant over kT/h, about 10¹³ s⁻¹, where this theory fails and no spread is given. A reaction's rate is how fast an unreacted site is converted for good, if that were its only reaction. A product can fall back until its by-product leaves, or until a further step uses it up, which is assumed to take a second. Only the time that a site spends unreacted is counted, so a rate can exceed that step's. An H atom that splits off an arriving molecule on a metal is assumed not to return. The rate includes the wait for a molecule, so it can't exceed the collisions, and methods that all reach that limit may still differ on the barrier. Tunnelling, other conformers and a weakly bound molecule's free gliding are left out, so the spread isn't the whole error. These are single steps on an ideal face, and not rates of growth.", "celsius": [150, 250, 350, 450], "gas_pressure_Pa": 10, "log10_collisions_with_a_site_per_second": [4.4, 4.4, 4.4, 4.3], "the_whole_molecule": {"vibrations": "calculated", "entropy_of_adsorption_J_per_mol_K_at_250_C_and_1_bar": -194, "desorption": {"log10_prefactor_per_second_at_250_C": 18.3, "arrhenius_activation_energy_eV_at_250_C": {"r²SCAN+rVV10": 2.9, "rev-vdW-DF2": 2.57, "optB88-vdW": 2.39}, "log10_rate_constant_per_second": {"r²SCAN+rVV10": [-16.3, -9.6, -5.2, -2.0], "rev-vdW-DF2": [-12.4, -6.5, -2.5, 0.3], "optB88-vdW": [-10.2, -4.7, -1.0, 1.6], "spread": [6.1, 4.9, 4.2, 3.6]}}, "log10_share_of_sites_taken_if_it_did_not_react": {"r²SCAN+rVV10": [0.0, 0.0, 0.0, 0.0], "rev-vdW-DF2": [0.0, 0.0, 0.0, 0.0], "optB88-vdW": [0.0, 0.0, 0.0, 0.0], "spread": [0.0, 0.0, 0.0, 0.0]}}, "reactions": [{"equation": "thiophene → C₄H₄S*, with its ring open", "vibrations": "calculated", "over_its_transition_state_from_the_bound_molecule": {"log10_prefactor_per_second_at_250_C": 13.5, "arrhenius_activation_energy_eV_at_250_C": {"r²SCAN+rVV10": 0.21, "rev-vdW-DF2": 0.18, "optB88-vdW": 0.22}, "log10_rate_constant_per_second": {"r²SCAN+rVV10": [11.0, 11.5, 11.8, 12.0], "rev-vdW-DF2": [11.3, 11.8, 12.0, 12.2], "optB88-vdW": [10.9, 11.4, 11.7, 12.0], "spread": [0.4, 0.4, 0.3, 0.2]}}, "log10_reverse_rate_constant_per_second": {"r²SCAN+rVV10": [-2.2, 0.9, 2.9, 4.4], "rev-vdW-DF2": [-0.9, 1.9, 3.8, 5.1], "optB88-vdW": [-0.8, 2.0, 3.9, 5.2], "spread": [1.4, 1.1, 1.0, 0.8]}, "log10_chance_that_a_colliding_molecule_reacts_before_it_leaves": {"r²SCAN+rVV10": [0.0, 0.0, 0.0, 0.0], "rev-vdW-DF2": [0.0, 0.0, 0.0, 0.0], "optB88-vdW": [0.0, 0.0, 0.0, 0.0], "spread": [0.0, 0.0, 0.0, 0.0]}, "log10_rate_per_site_per_second_if_it_were_the_only_reaction": {"r²SCAN+rVV10": [4.4, 4.4, 4.4, 4.3], "rev-vdW-DF2": [4.4, 4.4, 4.4, 4.3], "optB88-vdW": [4.4, 4.4, 4.4, 4.3], "spread": [0.0, 0.0, 0.0, 0.0]}}, {"equation": "thiophene → C₄H₃S* + H*, by C–H scission", "note": "By r²SCAN+rVV10 at 150 °C its H could return within a second, so its rate holds only if that H is carried off.", "vibrations": "calculated and estimated", "over_its_transition_state_from_the_bound_molecule": {"log10_prefactor_per_second_at_250_C": 13.5, "arrhenius_activation_energy_eV_at_250_C": {"r²SCAN+rVV10": 0.74, "rev-vdW-DF2": 0.73, "optB88-vdW": 0.82}, "log10_rate_constant_per_second": {"r²SCAN+rVV10": [4.7, 6.4, 7.5, 8.4], "rev-vdW-DF2": [4.8, 6.5, 7.6, 8.4], "optB88-vdW": [3.7, 5.6, 6.9, 7.8], "spread": [1.1, 0.9, 0.7, 0.6]}}, "log10_reverse_rate_constant_per_second": {"r²SCAN+rVV10": [6.3, 7.7, 8.7, 9.4], "rev-vdW-DF2": [6.8, 8.1, 9.0, 9.7], "optB88-vdW": [6.8, 8.2, 9.0, 9.7], "spread": [0.5, 0.5, 0.3, 0.3]}, "log10_chance_that_a_colliding_molecule_reacts_before_it_leaves": {"r²SCAN+rVV10": [0.0, 0.0, 0.0, 0.0], "rev-vdW-DF2": [0.0, 0.0, 0.0, 0.0], "optB88-vdW": [0.0, 0.0, 0.0, 0.0], "spread": [0.0, 0.0, 0.0, 0.0]}, "log10_rate_per_site_per_second_if_it_were_the_only_reaction": {"r²SCAN+rVV10": [4.2, 4.4, 4.4, 4.3], "rev-vdW-DF2": [4.3, 4.4, 4.4, 4.3], "optB88-vdW": [3.7, 4.4, 4.4, 4.3], "spread": [0.6, 0.0, 0.0, 0.0]}}]}, "run_times": ["placing of the adsorbate's starts, by geometry alone: 2 s on 4 vCPUs (AMD EPYC).", "relaxations with a learned potential, and not DFT, 2 runs (73 atoms): 1 to 21 s each on one shared H100.", "anneals by molecular dynamics, and relaxations with a learned potential, and not DFT, 3 runs (73 atoms): 30 to 46 s each on one shared H100.", "search for poses with the learned potential PET-MAD-S 1.6.0 and D3 (73 atoms): 937 s on 16 vCPUs (AMD EPYC).", "r²SCAN+rVV10 relaxation, with the learned potential PET-MAD choosing the steps, 7 runs (64 to 73 atoms): 82 to 645 s each on 16 vCPUs (AMD EPYC, Intel Xeon).", "r²SCAN+rVV10 single point, with a search for lower electronic states, 10 runs (64 to 73 atoms): 472 to 924 s each on 16 vCPUs (AMD EPYC).", "r²SCAN+rVV10 relaxation of a molecule in the DFT code, with the learned potential PET-MAD choosing the steps (9 atoms): 22 s on 8 vCPUs (AMD EPYC).", "r²SCAN+rVV10 single point of a molecule in the DFT code, with a search for lower electronic states (9 atoms): 33 s on 8 vCPUs (AMD EPYC).", "search for the step's paths with the learned potential PET-MAD and D3(BJ), 2 runs (73 atoms): 1,264 to 1,837 s each on 16 vCPUs (AMD EPYC).", "r²SCAN+rVV10 search for saddles and their ends in the DFT code, with the learned potential PET-MAD choosing the steps, 2 runs (73 atoms): 4,351 to 6,028 s each on 16 vCPUs (AMD EPYC).", "rev-vdW-DF2 single point of a molecule in the DFT code, with a search for lower electronic states (9 atoms): 17 s on 8 vCPUs (AMD EPYC).", "optB88-vdW single point of a molecule in the DFT code, with a search for lower electronic states (9 atoms): 17 s on 8 vCPUs (AMD EPYC).", "RPBE single point of a molecule in the DFT code, with a search for lower electronic states (9 atoms): 9 s on 8 vCPUs (AMD EPYC).", "rev-vdW-DF2 single point, with a search for lower electronic states, 2 runs (64 to 73 atoms): 245 to 320 s each on 16 vCPUs (AMD EPYC).", "optB88-vdW single point, with a search for lower electronic states, 2 runs (64 to 73 atoms): 218 to 365 s each on 16 vCPUs (AMD EPYC).", "RPBE single point, with a search for lower electronic states, 2 runs (64 to 73 atoms): 230 to 271 s each on 16 vCPUs (AMD EPYC).", "rev-vdW-DF2 single points on 3 structures in the DFT code, with a search for lower electronic states, 2 runs (73 atoms): 1,205 to 1,208 s each on 16 vCPUs (AMD EPYC).", "optB88-vdW single points on 3 structures in the DFT code, with a search for lower electronic states, 2 runs (73 atoms): 1,102 to 1,430 s each on 16 vCPUs (AMD EPYC).", "RPBE single points on 3 structures in the DFT code, with a search for lower electronic states, 2 runs (73 atoms): 951 to 1,090 s each on 16 vCPUs (AMD EPYC).", "r²SCAN+rVV10 force constants by finite differences in the DFT code, 3 runs (73 atoms): 1,938 to 2,650 s each on 16 vCPUs (AMD EPYC).", "r²SCAN+rVV10 force constants by finite differences in the DFT code (9 atoms): 174 s on 8 vCPUs (AMD EPYC)."]}